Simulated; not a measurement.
{"formula": "FePO4", "space_group": "Pc", "property": "Bader charges", "method": {"name": "r²SCAN+U (U = 2.5 eV on Fe), with Bader's analysis of the density", "program": "our DFT code", "known_error": "In our tests on over 100 crystals, our DFT code's and VASP's mean charges of an element differed by 0.01 e in the median, and by about 0.3 e at most, in perchlorates, where our DFT code's match a calculation with all the electrons."}, "notes": ["A Bader charge is not an oxidation state: in a salt it's usually smaller, and in an alloy it also counts how the atoms share the space.", "Our own script averages the atoms' charges, and gives any maximum of the density on a bond between two like atoms of a non-metal or metalloid to those atoms.", "The remaining notes are on the crystal's structure and ground state.", "In our tests on oxides, the gap in r²SCAN with a U missed measured ones by 0.5 eV on average, and was about as often too wide as too narrow.", "r²SCAN+U can choose the wrong magnetic order, or give one to a crystal that really has none."], "caution": "The crystal's structure or ground state is in some doubt; see the notes after the results.", "values": {"mean_charges_e": {"Fe": 1.98, "P": 3.91, "O": -1.47}, "mean_basin_volumes_Å3": {"Fe": 9.9, "P": 2.8, "O": 18.8}}, "structure": {"cell": {"a": 8.527, "b": 4.959, "c": 8.916, "beta": 94.17}, "sites": [["Fe", "2a", 0, 0.1074, 0], ["Fe", "2a", 0.4966, 0.3761, 0.2303], ["P", "2a", 0.3723, 0.1033, 0.5414], ["P", "2a", 0.8713, 0.3977, 0.3096], ["O", "2a", 0.2122, 0.0351, 0.04], ["O", "2a", 0.3792, 0.3266, 0.6605], ["O", "2a", 0.3954, 0.2239, 0.3872], ["O", "2a", 0.5005, 0.1095, 0.0805], ["O", "2a", 0.6998, 0.4914, 0.2877], ["O", "2a", 0.8879, 0.2043, 0.4444], ["O", "2a", 0.9191, 0.2544, 0.1687], ["O", "2a", 0.9767, 0.3549, 0.8407]], "relaxed_in": "r²SCAN+U (U = 2.5 eV on Fe)", "starting_structure": "a calculated one from the Alexandria database"}, "ground_state": {"method": "r²SCAN+U", "program": "our DFT code", "energy_above_hull_meV_per_atom": 34, "magnetic_order": "antiferromagnetic"}, "notes_on_the_results": {"notes": ["The basins leave out 7% of the cell, where the density is under 0.001 electrons per bohr³.", "The remaining notes are on the crystal's structure and ground state.", "The crystal lies 34 meV per atom above another structure of this formula, one from the Materials Project in space group P-1.", "Another structure of this formula, a measured one (COD 1518115) in space group P3_121, lies 17 meV per atom below the crystal."]}, "run_times": {"this_property": ["Our DFT code, r²SCAN+U single point with Bader charges (48 atoms, 60 k-points, spin-polarised): 3.8 min on 16 vCPUs (Intel Xeon)."]}}